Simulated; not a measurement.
{"formula": "Ba2MgGa4Ge3", "space_group": "P-4m2", "property": "optical response and colour of a metal", "method": {"name": "r²SCAN", "program": "dft", "known_error": "In our tests on 21 metals, its reflectance near 633 nm missed the measured one by 4 percentage points in the median, but by 19 to 28 in copper, TiN and AuAl₂, and in an earlier test by 38 in VN."}, "notes": ["The spectrum is that of independent particles, without local fields or spin–orbit coupling. The free electrons' damping isn't calculated, but taken as 0.1 eV. The transitions between bands are smeared by 0.1 eV, and their lifetimes, which would smooth peaks and dips, are left out.", "A reflectance is a flat surface's at normal incidence, and the colour is that of its mirror reflection in daylight. They and ε are means over polarisations. The film is free-standing and has that mean ε, and the sunlight is AM1.5G. The sphere is far smaller than the wavelength, and a value for a range is a mean over photon energy. The dip is the lowest clear local minimum from 390 to 750 nm, and its place is only rough.", "The lowest plasmon is taken as the first energy at which ε₁ rises through zero with an ε₂ under 2, or under 5 if that zero is sharp. The strongest peak of energy loss can lie far higher. Over 8 eV ε₁ often grazes zero, so the plasmon can be many eV wide, and another zero could have counted. Its energy hasn't been tested against measurement."], "structure": {"cell": {"a": 4.733, "c": 10.492}, "sites": [["Ba", "2g", 0, 0.5, 0.2548], ["Mg", "1a", 0, 0, 0], ["Ga", "1c", 0.5, 0.5, 0.5], ["Ga", "1d", 0, 0, 0.5], ["Ga", "2g", 0, 0.5, 0.8672], ["Ge", "1b", 0.5, 0.5, 0], ["Ge", "2g", 0, 0.5, 0.6189]], "relaxed_in": "r²SCAN", "starting_structure": "a calculated one from the Alexandria database"}, "values": {"unscreened_plasma_energy_of_free_electrons_eV": 4.14, "least_unscreened_plasma_energy_over_polarisations_eV": 1.39, "polarisation_of_plasmon_and_onset": "across c", "lowest_plasmon_eV": 12.19, "interband_onset_eV": null, "reflectance_percent": {"450 nm": 59, "550 nm": 56, "633 nm": 57, "650 nm": 58}, "permittivity_at_633_nm": {"ε1": -0.41, "ε2": 23}, "dip_in_reflectance": {"wavelength_nm": 520, "reflectance_percent": 56}, "interband_ε2": {"0.5 eV": 47, "0.75 eV": 34, "1 eV": 31, "1.25 eV": 29, "1.5 eV": 32, "2 eV": 22, "3 eV": 16, "5 eV": 6.0}, "plasmonic_quality_−ε1/ε2_at_633_nm": 0.02, "colour_CIELAB": {"L*": 80, "a*": 1, "b*": -2, "C*": 2}, "sunlight_absorbed_by_an_opaque_piece_percent": 40, "daylight_through_a_10_nm_film_percent": 20, "width_of_hyperbolic_range_eV": 0.05, "absorption_of_a_small_sphere_in_water_um2_per_um3": {"400 to 700 nm": 13, "700 to 1350 nm": 4.2}, "mean_interband_ε2_from_800_to_2500_nm": 33}, "ground_state": {"method": "r²SCAN", "program": "dft", "energy_above_hull_meV_per_atom": 122, "magnetic_order": "none"}, "notes_on_the_results": {"notes": ["The free electrons' plasma energy is 4.14 eV (5.0 across c and 1.4 along c). The plasmon is given for light polarised across c, where the crystal conducts best. With the transitions between bands, the lowest plasmon lies at 12.19 eV, where that polarisation's ε₁ rises through zero and ε₂, with the free electrons' part, is 0.34.", "For light polarised across c, the ε₂ of the transitions between bands is already over 1 at 0.3 eV, the lowest energy that is looked at, so no onset is given. A clear window, in which it stays under 1 just above the plasmon, is looked for only where the plasmon lies under 5 eV.", "At 633 nm, by axis, ε is −4.6 + 21i across c and 7.9 + 25i along c. Depending on the polarisation, it reflects 59% across c and 53% along c, a contrast of 6 points.", "The absorption of a small sphere of it in water has no strong, clear peak between 0.5 and 5 eV, but rises to 82 μm² per μm³ by 5 eV. The sphere's plasmon needs ε₁ near −3.5 and a small ε₂.", "From 0.3 eV, the lowest energy that is looked at, to 0.35 eV the crystal is hyperbolic: ε₁ is negative for one polarisation and positive for another, and in both larger in size than ε₂. The loss matters least at 0.31 eV, where ε is −178 + 149i across c and 36 + 34i along c. Its upper end is set by the positive ε₁, and just beyond it ε is 36 + 36i along c."]}, "run_times": {"this_property": ["r²SCAN single point with independent-particle optics (10 atoms, 294 k-points, 147-point k-mesh for the optics, 140 bands, k·p interpolation between the k-points): 65 s on 4 vCPUs (AMD EPYC)."]}}